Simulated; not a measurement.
{"formula": "SrCu(TeO3)2", "space_group": "C2/c", "property": "magnetic ground state among collinear orders", "method": {"name": "r²SCAN", "program": "dft", "known_error": "On insulators without a U in our tests, it told rightly whether a magnet has a net moment or is an antiferromagnet in 124 of 135, missed measured ordered moments by 0.4 μB on average, and gave an order to 9 of 22 that really have none. Its competing phases and elements may have used any of our builds. Put on one zero, their energies agreed within 0.13 meV per atom in nine of ten, but about one magnetic run in fifty ended in another state."}, "notes": ["The moments are spins alone, and a site's is that within a sphere whose radius is about 0.4 of its atom's shortest bond.", "A label such as O1 counts that element's sites, in the structure's order.", "The values with spin–orbit coupling rest on a further run, with no atom moved and the spins started along c. All the others leave it out.", "r²SCAN binds monovalent Cu in oxides too weakly against divalent Cu and the metal, by about 0.1 eV for each Cu atom in our test against measurement. So it makes Cu₂O unstable against CuO and Cu, though the real one is stable."], "caution": "Some of these results are doubtful; see the notes after them.", "structure": {"cell": {"a": 8.232, "b": 5.334, "c": 15.075, "beta": 89.92}, "sites": [["Sr", "4e", 0, 0.0612, 0.25], ["Cu", "4a", 0, 0, 0], ["Te", "8f", 0.1548, 0.5017, 0.089], ["O", "8f", 0.0473, 0.1896, 0.6057], ["O", "8f", 0.0317, 0.2918, 0.4229], ["O", "8f", 0.1995, 0.4281, 0.2054]], "relaxed_in": "r²SCAN", "starting_structure": "a calculated one from the Open Quantum Materials Database"}, "values": {"magnetic_order": "antiferromagnetic", "kind_of_order_is_decided_in_this_method": true, "net_moment_μB_per_formula_unit": 0.0, "site_moments_μB": {"Cu": [0.65, -0.65], "O1": [0.07, -0.07], "O2": [0.08, -0.08]}, "with_spin_orbit": {"sizes_of_spin_moments_μB": {"Cu": 0.65}}, "without_it_on_the_same_k_points": {"sizes_of_spin_moments_μB": {"Cu": 0.65}}, "list_of_orders": [{"order": "spins opposed in half of the Cu–Cu pairs at 4.90 Å and half at 7.54 Å", "energy_meV_per_magnetic_atom": -4.8}, {"order": "the ground state's order (spins opposed in half of the Cu–Cu pairs at 4.90 Å and all at 7.54 Å)", "energy_meV_per_magnetic_atom": -4.7}, {"order": "spins opposed in half of the Cu–Cu pairs at 4.90 Å and none at 7.54 Å", "energy_meV_per_magnetic_atom": -4.7}, {"order": "spins opposed in all of the Cu–Cu pairs at 4.90 Å and all at 7.54 Å", "energy_meV_per_magnetic_atom": -0.3}, {"order": "parallel spins", "energy_meV_per_magnetic_atom": 0}]}, "ground_state": {"method": "r²SCAN", "program": "dft", "energy_above_hull_meV_per_atom": 51}, "notes_on_the_results": {"notes": ["By their coarse meshes of k-points, the list's energies can be several meV off.", "The crystal lies 51 meV per atom above another structure of this formula, in space group P4_132.", "Spins are opposed in half of the Cu–Cu pairs at 4.90 Å and in all at 5.33 Å. The spins form alternating (112) layers, 3.9 Å apart.", "No state is clearly lower than this one, of those found from 11 collinear starts. The list's distances and energies, per Cu, are from rougher runs with fewer k-points, on the structure relaxed from parallel spins. With the full k-points, and relaxed only where that promised a gain, this state lies 4.7 meV per Cu below parallel spins. Relaxing this order promised next to no gain, so its structure is the one to which the parallel start relaxed. The list leaves out further states, from −0.3 up.", "Without a U, the gap in r²SCAN of a compound with moments on an open d shell can be several times too narrow."]}}